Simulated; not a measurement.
{"formula": "BaIr2Al2", "space_group": "P4/nmm", "property": "electric field gradients and quadrupole couplings", "method": {"name": "r²SCAN", "program": "dft", "known_error": "These runs use's own PAW data, which differ from the ground state's."}, "notes": ["The gradients are for atoms at rest. Vzz is the tensor's principal value of largest size. A coupling is the size of eQVzz/h, for the isotope's tabulated quadrupole moment Q (Stone, IAEA, INDC(NDS)-0833, 2021). A site's number counts its element's sites in the structure's order.", "Spin–orbit coupling is left out, which can move the gradients at and beside Ir. In our tests it moved some heavy elements' by next to nothing, and Bi's in Bi₂Se₃ by over half."], "caution": "Some of these results are doubtful; see the notes after them.", "structure": {"origin_choice": 2, "cell": {"a": 4.362, "c": 10.568}, "sites": [["Ba", "2c", 0.25, 0.25, 0.2421], ["Ir", "2a", 0.75, 0.25, 0], ["Ir", "2c", 0.25, 0.25, 0.6241], ["Al", "2b", 0.75, 0.25, 0.5], ["Al", "2c", 0.25, 0.25, 0.8874]], "relaxed_in": "r²SCAN", "starting_structure": "a guess, made by putting other elements into a known structure and scaling its cell"}, "values": {"sites": {"Ba": {"Vzz_1e21_V_per_m2": -5.16, "asymmetry": 0.0, "isotope": "137Ba", "quadrupole_coupling_size_MHz": 29.4, "highest_NQR_line_MHz": 14.7}, "Ir1": {"Vzz_1e21_V_per_m2": 31.5, "asymmetry": 0.0, "Vzz_axis": "along c", "isotope": "191Ir", "quadrupole_coupling_size_MHz": 622, "highest_NQR_line_MHz": 311}, "Ir2": {"Vzz_1e21_V_per_m2": -14.0, "asymmetry": 0.0, "Vzz_axis": "along c (towards a neighbouring Al)", "isotope": "191Ir", "quadrupole_coupling_size_MHz": 275, "highest_NQR_line_MHz": 138}, "Al1": {"Vzz_1e21_V_per_m2": 0.39, "asymmetry": 0.0, "isotope": "27Al", "quadrupole_coupling_size_MHz": 1.4, "highest_NQR_line_MHz": 0.419}, "Al2": {"Vzz_1e21_V_per_m2": 0.21, "asymmetry": 0.0, "isotope": "27Al", "quadrupole_coupling_size_MHz": 0.752, "highest_NQR_line_MHz": 0.225}}}, "ground_state": {"method": "r²SCAN", "program": "dft", "energy_above_hull_meV_per_atom": 166, "magnetic_order": "none"}, "notes_on_the_results": {"notes": ["By Löwdin's projections in the DFT code, Ir1's d orbitals hold 8.22 electrons, and dxy + dx²−y² − (dxz + dyz)/2 − dz² is −0.21, with z along the axis of Vzz; Ir2's d orbitals hold 8.29 electrons, and dxy + dx²−y² − (dxz + dyz)/2 − dz² is +0.01, with z along the axis of Vzz. These counts move charge from anions to cations, so they compare only between sites with like neighbours, and to about 0.03 electron. A positive imbalance makes Vzz more positive, but uneven p orbitals, which aren't counted, often outweigh it.", "The gradient at Ir1 and Ir2 is less sure than the known error says.", "At Ba, Al1 and Al2, a coarser mesh of k-points may change the gradient by up to a quarter, or by 0.04 × 10²¹ V/m² where it is small."]}, "run_times": {"this_property": ["r²SCAN single point with electric field gradients (10 atoms, 1,960 k-points): 2.3 min on 4 vCPUs (Intel Xeon).", "r²SCAN single point with electric field gradients on a coarser k-mesh as a check (10 atoms, 968 k-points): 36 s on 4 vCPUs (Intel Xeon).", "r²SCAN single point (10 atoms, 432 k-points): 17 s on 4 vCPUs (AMD EPYC).", "Together these used 13 vCPU-minutes."]}}